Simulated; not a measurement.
{"material": "amorphous B₀.₇Mg₀.₃O₁.₃₅ on GaN", "family": "amorphous insulators on GaN and silicon carbide", "design": {"channel": "GaN", "host": "B", "guest": "Mg", "share": 0.3, "nitrogen": 0}, "what": "one periodic stack of amorphous B₀.₇Mg₀.₃O₁.₃₅ and GaN(0001), with two interfaces", "formula": "Ga120Mg18B42H18N120O90", "method": "Quenched from the melt with the learned potential PET-MAD, and partly relaxed in r²SCAN with the channel's inner planes held. The barriers use this stack's line-up, HSE06 edges for the channel, and dielectric-dependent PBE0 edges for the vibrating glass. The channel is two mirrored halves, whose backs are capped with hydrogen and face each other across a gap.", "check_against_measurements": {"summary": "Barriers for holes were compared with 18 photoemission values from three groups, mostly of simple oxides on GaN. A change of insulator within one group's values was 0.63 eV off, against 1.03 eV for predicting no change, but among the metal oxides alone it was hardly better than predicting no change. Barriers for electrons failed the same check (1.6 eV off, no better than no change), and oxynitrides, the interface's own dipole and the other properties are unchecked.", "properties": {"barrier for holes": {"bar": "missed, with an error in a change of 0.63 eV, where 0.5 was allowed and predicting no change gives 1.03", "least_change_taken_as_resolved": "0.65 eV"}}, "failed": {"barrier for electrons": "an error in a change of 1.63 eV, against a bar of 0.50 and 1.60 for predicting no change"}}, "known_limit": "Against 12 measured cases on GaN and SiC, ten of this method's conduction edges were within about 0.8 eV, as often high as low. MgO's was about 3 eV too low, and that of an oxide of Al and Ti 1.5 eV too high. So a change in the barrier for electrons between insulators was no better than predicting none.", "caveats": ["By our own rule, a cell is partly crystallised if its cations' strongest Bragg peak is over half a perfect crystal's. Glassy ones have 0.15 to 0.4 of it, and some lie between.", "The hybrid's gaps of these glasses can miss those of real films by about 2 eV either way. Silica's is 9.9 eV against a measured 8.9 (Afanas'ev and Stesmans, 2000), and MgO's barriers on GaN are 2.3 eV for holes and 0.1 for electrons, against a measured 1.2 and 2.8 (Supardan and colleagues, 2019)."], "quench_ps": 13.8, "partly_crystallised": false, "strongest_bragg_peak_of_the_cations": 0.128, "barriers_ev": {"electrons": 3.517, "holes": 2.168}, "r2scan_gap_at_one_k_point_ev": 2.033, "largest_force_left_ev_angstrom": 0.117, "structure_from_learned_potential": {"lattice_angstrom": [[9.567, 5.524, 0.0], [-9.567, 5.524, 0.0], [0.0, 0.0, 48.339]], "sites_fractional": [["Ga", 0.992, 0.491, 0.5797], ["Ga", 0.1642, 0.8293, 0.582], ["Ga", 0.9941, 0.0008, 0.5826], ["Ga", 0.1655, 0.33, 0.5792], ["Ga", 0.3303, 0.6708, 0.5815], ["Ga", 0.3318, 0.1672, 0.5799], ["Ga", 0.4984, 0.5036, 0.58], ["Ga", 0.6655, 0.8303, 0.5816], ["Ga", 0.503, 0.0044, 0.5807], ["Ga", 0.6643, 0.3387, 0.5774], ["Ga", 0.8291, 0.6663, 0.5802], ["Ga", 0.8308, 0.1687, 0.5779], ["N", 0.1594, 0.6621, 0.5677], ["N", 0.3311, 0.9971, 0.5686], ["N", 0.1671, 0.1654, 0.5661], ["N", 0.3311, 0.5038, 0.5684], ["N", 0.4987, 0.8346, 0.5678], ["N", 0.4973, 0.3361, 0.5656], ["N", 0.664, 0.6645, 0.5664], ["N", 0.8325, 0.0047, 0.5665], ["N", 0.6653, 0.1724, 0.5663], ["N", 0.8328, 0.5013, 0.566], ["N", 0.9992, 0.8349, 0.5694], ["N", 0.9999, 0.3314, 0.566], ["Ga", 0.1658, 0.6662, 0.5271], ["Ga", 0.333, 0.9995, 0.5274], ["Ga", 0.1666, 0.1661, 0.5266], ["Ga", 0.3333, 0.5009, 0.5272], ["Ga", 0.5003, 0.8332, 0.5273], ["Ga", 0.4992, 0.3338, 0.526], ["Ga", 0.6663, 0.6664, 0.5266], ["Ga", 0.8338, 0.0003, 0.5267], ["Ga", 0.6662, 0.1671, 0.5261], ["Ga", 0.8336, 0.5005, 0.5261], ["Ga", 0.0003, 0.8343, 0.5278], ["Ga", 0.0002, 0.3331, 0.5261], ["N", 0.0, 0.5, 0.5135], ["N", 0.1667, 0.8333, 0.5135], ["N", 0.0, 0.0, 0.5135], ["N", 0.1667, 0.3333, 0.5135], ["N", 0.3333, 0.6667, 0.5135], ["N", 0.3333, 0.1667, 0.5135], ["N", 0.5, 0.5, 0.5135], ["N", 0.6667, 0.8333, 0.5135], ["N", 0.5, 0.0, 0.5135], ["N", 0.6667, 0.3333, 0.5135], ["N", 0.8333, 0.6667, 0.5135], ["N", 0.8333, 0.1667, 0.5135], ["Ga", 0.0, 0.5, 0.473], ["Ga", 0.1667, 0.8333, 0.473], ["Ga", 0.0, 0.0, 0.473], ["Ga", 0.1667, 0.3333, 0.473], ["Ga", 0.3333, 0.6667, 0.473], ["Ga", 0.3333, 0.1667, 0.473], ["Ga", 0.5, 0.5, 0.473], ["Ga", 0.6667, 0.8333, 0.473], ["Ga", 0.5, 0.0, 0.473], ["Ga", 0.6667, 0.3333, 0.473], ["Ga", 0.8333, 0.6667, 0.473], ["Ga", 0.8333, 0.1667, 0.473], ["N", 0.1667, 0.6667, 0.4597], ["N", 0.3333, 1.0, 0.4597], ["N", 0.1667, 0.1667, 0.4597], ["N", 0.3333, 0.5, 0.4597], ["N", 0.5, 0.8333, 0.4597], ["N", 0.5, 0.3333, 0.4597], ["N", 0.6667, 0.6667, 0.4597], ["N", 0.8333, 1.0, 0.4597], ["N", 0.6667, 0.1667, 0.4597], ["N", 0.8333, 0.5, 0.4597], ["N", 0.0, 0.8333, 0.4597], ["N", 1.0, 0.3333, 0.4597], ["Ga", 0.1667, 0.6667, 0.4192], ["Ga", 0.3333, 1.0, 0.4192], ["Ga", 0.1667, 0.1667, 0.4192], ["Ga", 0.3333, 0.5, 0.4192], ["Ga", 0.5, 0.8333, 0.4192], ["Ga", 0.5, 0.3333, 0.4192], ["Ga", 0.6667, 0.6667, 0.4192], ["Ga", 0.8333, 1.0, 0.4192], ["Ga", 0.6667, 0.1667, 0.4192], ["Ga", 0.8333, 0.5, 0.4192], ["Ga", 0.0, 0.8333, 0.4192], ["Ga", 1.0, 0.3333, 0.4192], ["N", 0.0, 0.5, 0.406], ["N", 0.1667, 0.8333, 0.406], ["N", 0.0, 0.0, 0.406], ["N", 0.1667, 0.3333, 0.406], ["N", 0.3333, 0.6667, 0.406], ["N", 0.3333, 0.1667, 0.406], ["N", 0.5, 0.5, 0.406], ["N", 0.6667, 0.8333, 0.406], ["N", 0.5, 0.0, 0.406], ["N", 0.6667, 0.3333, 0.406], ["N", 0.8333, 0.6667, 0.406], ["N", 0.8333, 0.1667, 0.406], ["Ga", 0.0, 0.5, 0.3655], ["Ga", 0.1667, 0.8333, 0.3655], ["Ga", 0.0, 0.0, 0.3655], ["Ga", 0.1667, 0.3333, 0.3655], ["Ga", 0.3333, 0.6667, 0.3655], ["Ga", 0.3333, 0.1667, 0.3655], ["Ga", 0.5, 0.5, 0.3655], ["Ga", 0.6667, 0.8333, 0.3655], ["Ga", 0.5, 0.0, 0.3655], ["Ga", 0.6667, 0.3333, 0.3655], ["Ga", 0.8333, 0.6667, 0.3655], ["Ga", 0.8333, 0.1667, 0.3655], ["N", 0.1667, 0.6667, 0.3523], ["N", 0.3333, 1.0, 0.3523], ["N", 0.1667, 0.1667, 0.3523], ["N", 0.3333, 0.5, 0.3523], ["N", 0.5, 0.8333, 0.3523], ["N", 0.5, 0.3333, 0.3523], ["N", 0.6667, 0.6667, 0.3523], ["N", 0.8333, 1.0, 0.3523], ["N", 0.6667, 0.1667, 0.3523], ["N", 0.8333, 0.5, 0.3523], ["N", 0.0, 0.8333, 0.3523], ["N", 1.0, 0.3333, 0.3523], ["H", 0.3333, 1.0, 0.3312], ["H", 0.1667, 0.1667, 0.3312], ["H", 0.3333, 0.5, 0.3312], ["H", 0.5, 0.8333, 0.3312], ["H", 0.6667, 0.6667, 0.3312], ["H", 0.6667, 0.1667, 0.3312], ["H", 0.8333, 0.5, 0.3312], ["H", 0.0, 0.8333, 0.3312], ["H", 1.0, 0.3333, 0.3312], ["Ga", 0.9935, 0.4899, 0.9988], ["Ga", 0.1614, 0.8268, 0.0004], ["Ga", 0.0021, 0.0023, 0.9998], ["Ga", 0.1639, 0.3236, 0.9991], ["Ga", 0.3329, 0.6705, 0.9989], ["Ga", 0.3358, 0.1648, 0.0007], ["Ga", 0.4969, 0.4977, 0.0076], ["Ga", 0.6653, 0.8325, 0.0002], ["Ga", 0.5042, 0.9946, 0.001], ["Ga", 0.6625, 0.3329, 0.0003], ["Ga", 0.831, 0.6664, 0.0012], ["Ga", 0.8308, 0.1653, 0.0004], ["N", 0.1595, 0.6577, 0.0125], ["N", 0.3339, 0.9945, 0.0125], ["N", 0.1707, 0.1641, 0.0143], ["N", 0.3282, 0.498, 0.0116], ["N", 0.4999, 0.8264, 0.0152], ["N", 0.4987, 0.3326, 0.0152], ["N", 0.6638, 0.665, 0.0145], ["N", 0.8322, 0.9994, 0.013], ["N", 0.6655, 0.1682, 0.0134], ["N", 0.8318, 0.4987, 0.0126], ["N", 0.9959, 0.8328, 0.0135], ["N", 0.0009, 0.3298, 0.0131], ["Ga", 0.1654, 0.6651, 0.0531], ["Ga", 0.3335, 0.9989, 0.0533], ["Ga", 0.1672, 0.1664, 0.0539], ["Ga", 0.3304, 0.5, 0.0538], ["Ga", 0.5001, 0.8322, 0.0543], ["Ga", 0.4999, 0.3317, 0.0552], ["Ga", 0.6679, 0.6684, 0.0548], ["Ga", 0.8335, 0.0002, 0.0534], ["Ga", 0.6666, 0.1666, 0.0537], ["Ga", 0.8337, 0.4998, 0.0534], ["Ga", 0.9999, 0.8341, 0.0537], ["Ga", 0.0002, 0.3331, 0.0534], ["N", 0.0, 0.5, 0.067], ["N", 0.1667, 0.8333, 0.067], ["N", 0.0, 0.0, 0.067], ["N", 0.1667, 0.3333, 0.067], ["N", 0.3333, 0.6667, 0.067], ["N", 0.3333, 0.1667, 0.067], ["N", 0.5, 0.5, 0.067], ["N", 0.6667, 0.8333, 0.067], ["N", 0.5, 0.0, 0.067], ["N", 0.6667, 0.3333, 0.067], ["N", 0.8333, 0.6667, 0.067], ["N", 0.8333, 0.1667, 0.067], ["Ga", 0.0, 0.5, 0.1075], ["Ga", 0.1667, 0.8333, 0.1075], ["Ga", 0.0, 0.0, 0.1075], ["Ga", 0.1667, 0.3333, 0.1075], ["Ga", 0.3333, 0.6667, 0.1075], ["Ga", 0.3333, 0.1667, 0.1075], ["Ga", 0.5, 0.5, 0.1075], ["Ga", 0.6667, 0.8333, 0.1075], ["Ga", 0.5, 0.0, 0.1075], ["Ga", 0.6667, 0.3333, 0.1075], ["Ga", 0.8333, 0.6667, 0.1075], ["Ga", 0.8333, 0.1667, 0.1075], ["N", 0.1667, 0.6667, 0.1207], ["N", 0.3333, 1.0, 0.1207], ["N", 0.1667, 0.1667, 0.1207], ["N", 0.3333, 0.5, 0.1207], ["N", 0.5, 0.8333, 0.1207], ["N", 0.5, 0.3333, 0.1207], ["N", 0.6667, 0.6667, 0.1207], ["N", 0.8333, 1.0, 0.1207], ["N", 0.6667, 0.1667, 0.1207], ["N", 0.8333, 0.5, 0.1207], ["N", 0.0, 0.8333, 0.1207], ["N", 1.0, 0.3333, 0.1207], ["Ga", 0.1667, 0.6667, 0.1612], ["Ga", 0.3333, 1.0, 0.1612], ["Ga", 0.1667, 0.1667, 0.1612], ["Ga", 0.3333, 0.5, 0.1612], ["Ga", 0.5, 0.8333, 0.1612], ["Ga", 0.5, 0.3333, 0.1612], ["Ga", 0.6667, 0.6667, 0.1612], ["Ga", 0.8333, 1.0, 0.1612], ["Ga", 0.6667, 0.1667, 0.1612], ["Ga", 0.8333, 0.5, 0.1612], ["Ga", 0.0, 0.8333, 0.1612], ["Ga", 1.0, 0.3333, 0.1612], ["N", 0.0, 0.5, 0.1744], ["N", 0.1667, 0.8333, 0.1744], ["N", 0.0, 0.0, 0.1744], ["N", 0.1667, 0.3333, 0.1744], ["N", 0.3333, 0.6667, 0.1744], ["N", 0.3333, 0.1667, 0.1744], ["N", 0.5, 0.5, 0.1744], ["N", 0.6667, 0.8333, 0.1744], ["N", 0.5, 0.0, 0.1744], ["N", 0.6667, 0.3333, 0.1744], ["N", 0.8333, 0.6667, 0.1744], ["N", 0.8333, 0.1667, 0.1744], ["Ga", 0.0, 0.5, 0.2149], ["Ga", 0.1667, 0.8333, 0.2149], ["Ga", 0.0, 0.0, 0.2149], ["Ga", 0.1667, 0.3333, 0.2149], ["Ga", 0.3333, 0.6667, 0.2149], ["Ga", 0.3333, 0.1667, 0.2149], ["Ga", 0.5, 0.5, 0.2149], ["Ga", 0.6667, 0.8333, 0.2149], ["Ga", 0.5, 0.0, 0.2149], ["Ga", 0.6667, 0.3333, 0.2149], ["Ga", 0.8333, 0.6667, 0.2149], ["Ga", 0.8333, 0.1667, 0.2149], ["N", 0.1667, 0.6667, 0.2282], ["N", 0.3333, 1.0, 0.2282], ["N", 0.1667, 0.1667, 0.2282], ["N", 0.3333, 0.5, 0.2282], ["N", 0.5, 0.8333, 0.2282], ["N", 0.5, 0.3333, 0.2282], ["N", 0.6667, 0.6667, 0.2282], ["N", 0.8333, 1.0, 0.2282], ["N", 0.6667, 0.1667, 0.2282], ["N", 0.8333, 0.5, 0.2282], ["N", 0.0, 0.8333, 0.2282], ["N", 1.0, 0.3333, 0.2282], ["H", 0.3333, 1.0, 0.2493], ["H", 0.1667, 0.1667, 0.2493], ["H", 0.3333, 0.5, 0.2493], ["H", 0.5, 0.8333, 0.2493], ["H", 0.6667, 0.6667, 0.2493], ["H", 0.6667, 0.1667, 0.2493], ["H", 0.8333, 0.5, 0.2493], ["H", 0.0, 0.8333, 0.2493], ["H", 1.0, 0.3333, 0.2493], ["O", 0.3475, 0.9239, 0.944], ["O", 0.259, 0.7963, 0.8951], ["O", 0.4605, 0.0022, 0.7574], ["O", 0.7126, 0.742, 0.6548], ["B", 0.7499, 0.5036, 0.6308], ["B", 0.212, 0.892, 0.9449], ["B", 0.8585, 0.4416, 0.6676], ["O", 0.8033, 0.4251, 0.7606], ["O", 0.0194, 0.3061, 0.8786], ["Mg", 0.8259, 0.514, 0.9371], ["O", 0.2932, 0.4085, 0.668], ["B", 0.633, 0.7147, 0.6775], ["O", 0.6277, 0.061, 0.7938], ["B", 0.4771, 0.716, 0.8536], ["O", 0.7028, 0.1838, 0.7531], ["Mg", 0.9597, 0.985, 0.7802], ["O", 0.6764, 0.0018, 0.6541], ["O", 0.6957, 0.6705, 0.7488], ["O", 0.1628, 0.6601, 0.6587], ["Mg", 0.8257, 0.1633, 0.7815], ["O", 0.5646, 0.0922, 0.7033], ["O", 0.1238, 0.3075, 0.8375], ["B", 0.0539, 0.3823, 0.9051], ["Mg", 0.5303, 0.9678, 0.828], ["O", 0.3491, 0.7136, 0.9625], ["O", 0.4958, 0.6754, 0.6771], ["O", 0.6721, 0.3283, 0.7198], ["B", 0.052, 0.3592, 0.8507], ["O", 0.6492, 0.1239, 0.9095], ["O", 0.5487, 0.0197, 0.6172], ["O", 0.8054, 0.9918, 0.9017], ["O", 0.8035, 0.1752, 0.6179], ["O", 0.3471, 0.0114, 0.6697], ["Mg", 0.1489, 0.9214, 0.6545], ["O", 0.9435, 0.2954, 0.9222], ["B", 0.8638, 0.3104, 0.6303], ["O", 0.1457, 0.3112, 0.617], ["O", 0.9899, 0.9402, 0.6651], ["O", 0.6302, 0.3394, 0.9629], ["Mg", 0.3937, 0.5652, 0.6402], ["O", 0.7247, 0.7145, 0.9223], ["B", 0.2006, 0.8263, 0.8231], ["B", 0.2106, 0.2571, 0.6745], ["B", 0.5862, 0.0751, 0.7684], ["O", 0.2947, 0.5488, 0.7078], ["O", 0.506, 0.2101, 0.9235], ["B", 0.6703, 0.0567, 0.6308], ["O", 0.1595, 0.2929, 0.9619], ["B", 0.4215, 0.6883, 0.7039], ["B", 0.8319, 0.7304, 0.9055], ["Mg", 0.2901, 0.9622, 0.7751], ["B", 0.3043, 0.8519, 0.8693], ["O", 0.2379, 0.976, 0.7327], ["O", 0.4718, 0.4487, 0.6186], ["O", 0.7897, 0.8634, 0.6117], ["B", 0.9368, 0.4203, 0.8144], ["B", 0.637, 0.5778, 0.7697], ["B", 0.629, 0.6964, 0.7272], ["O", 0.3967, 0.2021, 0.6164], ["B", 0.6422, 0.2443, 0.9138], ["B", 0.9099, 0.3056, 0.9493], ["O", 0.1571, 0.0423, 0.8824], ["O", 0.1851, 0.07, 0.7876], ["O", 0.1745, 0.8047, 0.621], ["O", 0.4929, 0.8404, 0.9248], ["O", 0.2627, 0.1661, 0.6706], ["B", 0.261, 0.4309, 0.6952], ["O", 0.7457, 0.3713, 0.9094], ["Mg", 0.9169, 0.8254, 0.6979], ["B", 0.2807, 0.1998, 0.7841], ["B", 0.4107, 0.3884, 0.7791], ["O", 0.0716, 0.1858, 0.6584], ["O", 0.0731, 0.7532, 0.8108], ["O", 0.9652, 0.5165, 0.6853], ["O", 0.4204, 0.6451, 0.875], ["O", 0.1525, 0.1605, 0.9226], ["B", 0.0965, 0.1846, 0.6288], ["Mg", 0.0259, 0.1311, 0.726], ["O", 0.0707, 0.0632, 0.6174], ["O", 0.3765, 0.1892, 0.9638], ["O", 0.7445, 0.0875, 0.8472], ["O", 0.9133, 0.674, 0.9093], ["Mg", 0.0791, 0.2692, 0.7971], ["O", 0.7077, 0.8193, 0.9629], ["Mg", 0.0815, 0.8117, 0.8875], ["B", 0.5785, 0.2182, 0.7028], ["B", 0.0132, 0.7858, 0.789], ["O", 0.9371, 0.4299, 0.6159], ["Mg", 0.8033, 0.161, 0.8858], ["O", 0.1893, 0.8095, 0.8519], ["O", 0.6999, 0.5292, 0.7866], ["B", 0.1148, 0.1643, 0.9505], ["O", 0.9817, 0.1537, 0.7629], ["Mg", 0.4505, 0.9803, 0.907], ["O", 0.4251, 0.2686, 0.7781], ["Mg", 0.5043, 0.9569, 0.6725], ["O", 0.1639, 0.9438, 0.9235], ["O", 0.9103, 0.0164, 0.8574], ["O", 0.4375, 0.9508, 0.865], ["O", 0.8355, 0.1782, 0.962], ["O", 0.4023, 0.8026, 0.7001], ["B", 0.0609, 0.6528, 0.677], ["O", 0.4942, 0.5219, 0.7743], ["O", 0.2679, 0.3234, 0.7859], ["O", 0.2849, 0.657, 0.6197], ["O", 0.8326, 0.3134, 0.6575], ["O", 0.7038, 0.7219, 0.7021], ["B", 0.7864, 0.4747, 0.7854], ["O", 0.1186, 0.8087, 0.9639], ["B", 0.6856, 0.7745, 0.6288], ["O", 0.8677, 0.8232, 0.8834], ["O", 0.0543, 0.7649, 0.6845], ["O", 0.3253, 0.9067, 0.8112], ["B", 0.4342, 0.8501, 0.9509], ["O", 0.0909, 0.8113, 0.7639], ["B", 0.1628, 0.0542, 0.9103], ["O", 0.7897, 0.6489, 0.9634], ["O", 0.5532, 0.7158, 0.618], ["O", 0.993, 0.4341, 0.8413], ["B", 0.8388, 0.0557, 0.8371], ["O", 0.9626, 0.3504, 0.7952], ["O", 0.5523, 0.9599, 0.9669], ["B", 0.7248, 0.3124, 0.7438], ["O", 0.4917, 0.2492, 0.6873], ["O", 0.5306, 0.7886, 0.8323], ["B", 0.8515, 0.9396, 0.8822], ["O", 0.0312, 0.0388, 0.9629], ["O", 0.9387, 0.4334, 0.9609], ["B", 0.9762, 0.0484, 0.6728], ["O", 0.6403, 0.3729, 0.6183], ["O", 0.9082, 0.0503, 0.695], ["O", 0.8153, 0.6217, 0.6169], ["B", 0.106, 0.9047, 0.7418], ["O", 0.0013, 0.9297, 0.7346], ["O", 0.9066, 0.8046, 0.792], ["Mg", 0.6927, 0.9739, 0.9365], ["Mg", 0.3341, 0.6697, 0.9088], ["B", 0.7408, 0.7279, 0.9505], ["O", 0.1844, 0.2892, 0.7039], ["Mg", 0.103, 0.1691, 0.8663], ["B", 0.5015, 0.2464, 0.9507], ["O", 0.5118, 0.7004, 0.728], ["O", 0.8897, 0.071, 0.811], ["Mg", 0.3873, 0.9457, 0.7201], ["O", 0.1653, 0.4977, 0.9099], ["B", 0.4934, 0.3368, 0.6194], ["B", 0.2059, 0.7069, 0.6325], ["O", 0.7787, 0.4968, 0.6581], ["O", 0.8486, 0.4722, 0.8098], ["B", 0.372, 0.1423, 0.6757]]}, "structure_after_r2scan": {"lattice_angstrom": [[9.567, 5.524, 0.0], [-9.567, 5.524, 0.0], [0.0, 0.0, 48.339]], "sites_fractional": [["Ga", 0.9934, 0.4914, 0.5797], ["Ga", 0.1678, 0.8307, 0.5816], ["Ga", 0.9847, 0.0002, 0.5844], ["Ga", 0.1693, 0.3325, 0.5797], ["Ga", 0.3313, 0.6698, 0.5806], ["Ga", 0.3348, 0.1675, 0.5797], ["Ga", 0.5, 0.5011, 0.5788], ["Ga", 0.665, 0.8253, 0.5818], ["Ga", 0.5062, 0.0037, 0.5808], ["Ga", 0.6673, 0.339, 0.5776], ["Ga", 0.8324, 0.6712, 0.5814], ["Ga", 0.8331, 0.1688, 0.5779], ["N", 0.1607, 0.662, 0.5677], ["N", 0.3351, 0.9984, 0.5686], ["N", 0.1675, 0.1642, 0.5673], ["N", 0.3345, 0.5045, 0.5675], ["N", 0.4994, 0.8334, 0.5677], ["N", 0.4998, 0.3347, 0.5654], ["N", 0.6655, 0.6626, 0.5661], ["N", 0.8249, 0.0007, 0.5664], ["N", 0.6666, 0.1725, 0.5662], ["N", 0.8346, 0.5026, 0.5663], ["N", 0.0035, 0.8386, 0.5698], ["N", 0.0025, 0.3314, 0.5663], ["Ga", 0.1658, 0.6661, 0.527], ["Ga", 0.3336, 0.9997, 0.5274], ["Ga", 0.1663, 0.1656, 0.5274], ["Ga", 0.3336, 0.5009, 0.5269], ["Ga", 0.5007, 0.8334, 0.5274], ["Ga", 0.4998, 0.3336, 0.5258], ["Ga", 0.6669, 0.6665, 0.5265], ["Ga", 0.8327, 0.9996, 0.5268], ["Ga", 0.6663, 0.1671, 0.5261], ["Ga", 0.8338, 0.5009, 0.5264], ["Ga", 0.0007, 0.835, 0.5282], ["Ga", 0.0006, 0.3331, 0.5263], ["N", 0.0, 0.5, 0.5135], ["N", 0.1667, 0.8333, 0.5135], ["N", 0.0, 0.0, 0.5135], ["N", 0.1667, 0.3333, 0.5135], ["N", 0.3333, 0.6667, 0.5135], ["N", 0.3333, 0.1667, 0.5135], ["N", 0.5, 0.5, 0.5135], ["N", 0.6667, 0.8333, 0.5135], ["N", 0.5, 0.0, 0.5135], ["N", 0.6667, 0.3333, 0.5135], ["N", 0.8333, 0.6667, 0.5135], ["N", 0.8333, 0.1667, 0.5135], ["Ga", 0.0, 0.5, 0.473], ["Ga", 0.1667, 0.8333, 0.473], ["Ga", 0.0, 0.0, 0.473], ["Ga", 0.1667, 0.3333, 0.473], ["Ga", 0.3333, 0.6667, 0.473], ["Ga", 0.3333, 0.1667, 0.473], ["Ga", 0.5, 0.5, 0.473], ["Ga", 0.6667, 0.8333, 0.473], ["Ga", 0.5, 0.0, 0.473], ["Ga", 0.6667, 0.3333, 0.473], ["Ga", 0.8333, 0.6667, 0.473], ["Ga", 0.8333, 0.1667, 0.473], ["N", 0.1667, 0.6667, 0.4597], ["N", 0.3333, 1.0, 0.4597], ["N", 0.1667, 0.1667, 0.4597], ["N", 0.3333, 0.5, 0.4597], ["N", 0.5, 0.8333, 0.4597], ["N", 0.5, 0.3333, 0.4597], ["N", 0.6667, 0.6667, 0.4597], ["N", 0.8333, 1.0, 0.4597], ["N", 0.6667, 0.1667, 0.4597], ["N", 0.8333, 0.5, 0.4597], ["N", 0.0, 0.8333, 0.4597], ["N", 1.0, 0.3333, 0.4597], ["Ga", 0.1667, 0.6667, 0.4192], ["Ga", 0.3333, 1.0, 0.4192], ["Ga", 0.1667, 0.1667, 0.4192], ["Ga", 0.3333, 0.5, 0.4192], ["Ga", 0.5, 0.8333, 0.4192], ["Ga", 0.5, 0.3333, 0.4192], ["Ga", 0.6667, 0.6667, 0.4192], ["Ga", 0.8333, 1.0, 0.4192], ["Ga", 0.6667, 0.1667, 0.4192], ["Ga", 0.8333, 0.5, 0.4192], ["Ga", 0.0, 0.8333, 0.4192], ["Ga", 1.0, 0.3333, 0.4192], ["N", 0.0, 0.5, 0.406], ["N", 0.1667, 0.8333, 0.406], ["N", 0.0, 0.0, 0.406], ["N", 0.1667, 0.3333, 0.406], ["N", 0.3333, 0.6667, 0.406], ["N", 0.3333, 0.1667, 0.406], ["N", 0.5, 0.5, 0.406], ["N", 0.6667, 0.8333, 0.406], ["N", 0.5, 0.0, 0.406], ["N", 0.6667, 0.3333, 0.406], ["N", 0.8333, 0.6667, 0.406], ["N", 0.8333, 0.1667, 0.406], ["Ga", 0.0, 0.5, 0.3655], ["Ga", 0.1667, 0.8333, 0.3655], ["Ga", 0.0, 0.0, 0.3655], ["Ga", 0.1667, 0.3333, 0.3655], ["Ga", 0.3333, 0.6667, 0.3655], ["Ga", 0.3333, 0.1667, 0.3655], ["Ga", 0.5, 0.5, 0.3655], ["Ga", 0.6667, 0.8333, 0.3655], ["Ga", 0.5, 0.0, 0.3655], ["Ga", 0.6667, 0.3333, 0.3655], ["Ga", 0.8333, 0.6667, 0.3655], ["Ga", 0.8333, 0.1667, 0.3655], ["N", 0.1667, 0.6667, 0.3523], ["N", 0.3333, 1.0, 0.3523], ["N", 0.1667, 0.1667, 0.3523], ["N", 0.3333, 0.5, 0.3523], ["N", 0.5, 0.8333, 0.3523], ["N", 0.5, 0.3333, 0.3523], ["N", 0.6667, 0.6667, 0.3523], ["N", 0.8333, 1.0, 0.3523], ["N", 0.6667, 0.1667, 0.3523], ["N", 0.8333, 0.5, 0.3523], ["N", 0.0, 0.8333, 0.3523], ["N", 1.0, 0.3333, 0.3523], ["H", 0.3333, 1.0, 0.3312], ["H", 0.1667, 0.1667, 0.3312], ["H", 0.3333, 0.5, 0.3312], ["H", 0.5, 0.8333, 0.3312], ["H", 0.6667, 0.6667, 0.3312], ["H", 0.6667, 0.1667, 0.3312], ["H", 0.8333, 0.5, 0.3312], ["H", 0.0, 0.8333, 0.3312], ["H", 1.0, 0.3333, 0.3312], ["Ga", 0.9961, 0.4922, 0.9991], ["Ga", 0.1641, 0.8301, 0.0001], ["Ga", 0.0045, 0.0056, 0.999], ["Ga", 0.166, 0.3268, 0.9993], ["Ga", 0.336, 0.6742, 0.9981], ["Ga", 0.3386, 0.1674, 0.0], ["Ga", 0.4987, 0.4995, 0.0071], ["Ga", 0.6674, 0.8349, 0.9995], ["Ga", 0.5078, 0.9975, 0.001], ["Ga", 0.6644, 0.3342, 0.0007], ["Ga", 0.8327, 0.6678, 0.001], ["Ga", 0.8328, 0.1677, 0.0002], ["N", 0.1625, 0.6609, 0.0122], ["N", 0.3368, 0.9972, 0.0123], ["N", 0.1731, 0.1663, 0.014], ["N", 0.3305, 0.5012, 0.0116], ["N", 0.502, 0.8282, 0.0151], ["N", 0.5001, 0.3345, 0.0152], ["N", 0.6659, 0.667, 0.0141], ["N", 0.8345, 0.0017, 0.0127], ["N", 0.6684, 0.1702, 0.0137], ["N", 0.8339, 0.5007, 0.0127], ["N", 0.9983, 0.8356, 0.0131], ["N", 0.0024, 0.3317, 0.0133], ["Ga", 0.1659, 0.6656, 0.0529], ["Ga", 0.3339, 0.9994, 0.0531], ["Ga", 0.1674, 0.1664, 0.0537], ["Ga", 0.3306, 0.5005, 0.0536], ["Ga", 0.5003, 0.8323, 0.0542], ["Ga", 0.4998, 0.3318, 0.055], ["Ga", 0.6681, 0.6687, 0.0546], ["Ga", 0.8338, 0.0005, 0.0532], ["Ga", 0.667, 0.1668, 0.0538], ["Ga", 0.8339, 0.5001, 0.0534], ["Ga", 0.0002, 0.8346, 0.0534], ["Ga", 0.0002, 0.3332, 0.0535], ["N", 0.0, 0.5, 0.067], ["N", 0.1667, 0.8333, 0.067], ["N", 0.0, 0.0, 0.067], ["N", 0.1667, 0.3333, 0.067], ["N", 0.3333, 0.6667, 0.067], ["N", 0.3333, 0.1667, 0.067], ["N", 0.5, 0.5, 0.067], ["N", 0.6667, 0.8333, 0.067], ["N", 0.5, 0.0, 0.067], ["N", 0.6667, 0.3333, 0.067], ["N", 0.8333, 0.6667, 0.067], ["N", 0.8333, 0.1667, 0.067], ["Ga", 0.0, 0.5, 0.1075], ["Ga", 0.1667, 0.8333, 0.1075], ["Ga", 0.0, 0.0, 0.1075], ["Ga", 0.1667, 0.3333, 0.1075], ["Ga", 0.3333, 0.6667, 0.1075], ["Ga", 0.3333, 0.1667, 0.1075], ["Ga", 0.5, 0.5, 0.1075], ["Ga", 0.6667, 0.8333, 0.1075], ["Ga", 0.5, 0.0, 0.1075], ["Ga", 0.6667, 0.3333, 0.1075], ["Ga", 0.8333, 0.6667, 0.1075], ["Ga", 0.8333, 0.1667, 0.1075], ["N", 0.1667, 0.6667, 0.1207], ["N", 0.3333, 1.0, 0.1207], ["N", 0.1667, 0.1667, 0.1207], ["N", 0.3333, 0.5, 0.1207], ["N", 0.5, 0.8333, 0.1207], ["N", 0.5, 0.3333, 0.1207], ["N", 0.6667, 0.6667, 0.1207], ["N", 0.8333, 1.0, 0.1207], ["N", 0.6667, 0.1667, 0.1207], ["N", 0.8333, 0.5, 0.1207], ["N", 0.0, 0.8333, 0.1207], ["N", 1.0, 0.3333, 0.1207], ["Ga", 0.1667, 0.6667, 0.1612], ["Ga", 0.3333, 1.0, 0.1612], ["Ga", 0.1667, 0.1667, 0.1612], ["Ga", 0.3333, 0.5, 0.1612], ["Ga", 0.5, 0.8333, 0.1612], ["Ga", 0.5, 0.3333, 0.1612], ["Ga", 0.6667, 0.6667, 0.1612], ["Ga", 0.8333, 1.0, 0.1612], ["Ga", 0.6667, 0.1667, 0.1612], ["Ga", 0.8333, 0.5, 0.1612], ["Ga", 0.0, 0.8333, 0.1612], ["Ga", 1.0, 0.3333, 0.1612], ["N", 0.0, 0.5, 0.1744], ["N", 0.1667, 0.8333, 0.1744], ["N", 0.0, 0.0, 0.1744], ["N", 0.1667, 0.3333, 0.1744], ["N", 0.3333, 0.6667, 0.1744], ["N", 0.3333, 0.1667, 0.1744], ["N", 0.5, 0.5, 0.1744], ["N", 0.6667, 0.8333, 0.1744], ["N", 0.5, 0.0, 0.1744], ["N", 0.6667, 0.3333, 0.1744], ["N", 0.8333, 0.6667, 0.1744], ["N", 0.8333, 0.1667, 0.1744], ["Ga", 0.0, 0.5, 0.2149], ["Ga", 0.1667, 0.8333, 0.2149], ["Ga", 0.0, 0.0, 0.2149], ["Ga", 0.1667, 0.3333, 0.2149], ["Ga", 0.3333, 0.6667, 0.2149], ["Ga", 0.3333, 0.1667, 0.2149], ["Ga", 0.5, 0.5, 0.2149], ["Ga", 0.6667, 0.8333, 0.2149], ["Ga", 0.5, 0.0, 0.2149], ["Ga", 0.6667, 0.3333, 0.2149], ["Ga", 0.8333, 0.6667, 0.2149], ["Ga", 0.8333, 0.1667, 0.2149], ["N", 0.1667, 0.6667, 0.2282], ["N", 0.3333, 1.0, 0.2282], ["N", 0.1667, 0.1667, 0.2282], ["N", 0.3333, 0.5, 0.2282], ["N", 0.5, 0.8333, 0.2282], ["N", 0.5, 0.3333, 0.2282], ["N", 0.6667, 0.6667, 0.2282], ["N", 0.8333, 1.0, 0.2282], ["N", 0.6667, 0.1667, 0.2282], ["N", 0.8333, 0.5, 0.2282], ["N", 0.0, 0.8333, 0.2282], ["N", 1.0, 0.3333, 0.2282], ["H", 0.3333, 1.0, 0.2493], ["H", 0.1667, 0.1667, 0.2493], ["H", 0.3333, 0.5, 0.2493], ["H", 0.5, 0.8333, 0.2493], ["H", 0.6667, 0.6667, 0.2493], ["H", 0.6667, 0.1667, 0.2493], ["H", 0.8333, 0.5, 0.2493], ["H", 0.0, 0.8333, 0.2493], ["H", 1.0, 0.3333, 0.2493], ["O", 0.3613, 0.9362, 0.9448], ["O", 0.2808, 0.8262, 0.8948], ["O", 0.4864, 0.0236, 0.7574], ["O", 0.7478, 0.7655, 0.6552], ["B", 0.7555, 0.4977, 0.6315], ["B", 0.2259, 0.9058, 0.9453], ["B", 0.8751, 0.4448, 0.6678], ["O", 0.8212, 0.4493, 0.7608], ["O", 0.0408, 0.3281, 0.8794], ["Mg", 0.8555, 0.5341, 0.9364], ["O", 0.3291, 0.4226, 0.6691], ["B", 0.6616, 0.7296, 0.6773], ["O", 0.6514, 0.0497, 0.7925], ["B", 0.4842, 0.7156, 0.8565], ["O", 0.728, 0.2066, 0.7567], ["Mg", 0.9937, 0.9995, 0.7793], ["O", 0.6981, 0.0113, 0.6526], ["O", 0.7203, 0.6853, 0.7493], ["O", 0.1865, 0.6775, 0.659], ["Mg", 0.8509, 0.1697, 0.7821], ["O", 0.5989, 0.1021, 0.7037], ["O", 0.1506, 0.3328, 0.8385], ["B", 0.06, 0.4013, 0.9056], ["Mg", 0.5551, 0.9694, 0.8279], ["O", 0.3601, 0.7215, 0.9617], ["O", 0.5241, 0.688, 0.6766], ["O", 0.7097, 0.3411, 0.7193], ["B", 0.0746, 0.3803, 0.8515], ["O", 0.6678, 0.1418, 0.9086], ["O", 0.5517, 0.0164, 0.6176], ["O", 0.8239, 0.0059, 0.9018], ["O", 0.8, 0.1859, 0.6167], ["O", 0.3772, 0.0231, 0.6713], ["Mg", 0.1859, 0.9159, 0.656], ["O", 0.9529, 0.3039, 0.9223], ["B", 0.873, 0.316, 0.6304], ["O", 0.1933, 0.3549, 0.6179], ["O", 0.0372, 0.9578, 0.6569], ["O", 0.6327, 0.3345, 0.9636], ["Mg", 0.414, 0.5748, 0.6393], ["O", 0.7514, 0.7341, 0.9216], ["B", 0.224, 0.8318, 0.8224], ["B", 0.244, 0.2732, 0.6753], ["B", 0.6111, 0.0861, 0.7691], ["O", 0.3208, 0.5626, 0.7076], ["O", 0.5151, 0.2148, 0.9233], ["B", 0.6787, 0.063, 0.63], ["O", 0.162, 0.3011, 0.962], ["B", 0.4487, 0.7005, 0.7037], ["B", 0.8636, 0.7524, 0.9062], ["Mg", 0.3092, 0.9588, 0.7742], ["B", 0.3276, 0.8764, 0.8687], ["O", 0.2561, 0.9689, 0.7315], ["O", 0.4896, 0.461, 0.6179], ["O", 0.8185, 0.8497, 0.6086], ["B", 0.9528, 0.4306, 0.8148], ["B", 0.6578, 0.5947, 0.7704], ["B", 0.6566, 0.7104, 0.7271], ["O", 0.3944, 0.2096, 0.6166], ["B", 0.6557, 0.2584, 0.914], ["B", 0.9173, 0.3123, 0.9494], ["O", 0.1971, 0.0729, 0.8829], ["O", 0.2208, 0.08, 0.7859], ["O", 0.1922, 0.8105, 0.6203], ["O", 0.506, 0.8552, 0.9245], ["O", 0.2932, 0.1797, 0.6738], ["B", 0.2887, 0.444, 0.6956], ["O", 0.7543, 0.3885, 0.9107], ["Mg", 0.945, 0.851, 0.6944], ["B", 0.3131, 0.2116, 0.7834], ["B", 0.4347, 0.4024, 0.779], ["O", 0.1095, 0.2057, 0.6577], ["O", 0.0974, 0.7546, 0.81], ["O", 0.9865, 0.523, 0.6842], ["O", 0.4156, 0.6435, 0.8769], ["O", 0.1628, 0.1751, 0.9226], ["B", 0.1073, 0.2268, 0.6285], ["Mg", 0.0488, 0.1397, 0.7249], ["O", 0.0112, 0.1172, 0.6144], ["O", 0.3786, 0.1935, 0.963], ["O", 0.7713, 0.0978, 0.8465], ["O", 0.9408, 0.6916, 0.9095], ["Mg", 0.1056, 0.2871, 0.7976], ["O", 0.7153, 0.8225, 0.9625], ["Mg", 0.1042, 0.838, 0.8866], ["B", 0.6128, 0.2285, 0.7034], ["B", 0.0361, 0.7933, 0.7892], ["O", 0.9506, 0.4365, 0.6165], ["Mg", 0.8213, 0.1716, 0.8853], ["O", 0.2123, 0.8314, 0.8512], ["O", 0.7199, 0.549, 0.7884], ["B", 0.1194, 0.1737, 0.9503], ["O", 0.0082, 0.1666, 0.7624], ["Mg", 0.4673, 0.0002, 0.9073], ["O", 0.4556, 0.2878, 0.7761], ["Mg", 0.5314, 0.9662, 0.6727], ["O", 0.1811, 0.9634, 0.9245], ["O", 0.9473, 0.0443, 0.8591], ["O", 0.4619, 0.9694, 0.8642], ["O", 0.8422, 0.1844, 0.9618], ["O", 0.4289, 0.814, 0.6998], ["B", 0.0788, 0.6607, 0.6772], ["O", 0.5137, 0.537, 0.7742], ["O", 0.2936, 0.331, 0.7874], ["O", 0.3023, 0.6635, 0.6195], ["O", 0.8504, 0.3163, 0.658], ["O", 0.7316, 0.7365, 0.7021], ["B", 0.8033, 0.4909, 0.7864], ["O", 0.1289, 0.8175, 0.9633], ["B", 0.7185, 0.7872, 0.6285], ["O", 0.9107, 0.8541, 0.8854], ["O", 0.0691, 0.7708, 0.6851], ["O", 0.3491, 0.9037, 0.8101], ["B", 0.4473, 0.861, 0.9509], ["O", 0.1072, 0.814, 0.7636], ["B", 0.1872, 0.0757, 0.9108], ["O", 0.7994, 0.6536, 0.9629], ["O", 0.5843, 0.7389, 0.6189], ["O", 0.0105, 0.4493, 0.8416], ["B", 0.8733, 0.0743, 0.8375], ["O", 0.98, 0.36, 0.7958], ["O", 0.5649, 0.9659, 0.9674], ["B", 0.7516, 0.3317, 0.7451], ["O", 0.5237, 0.2593, 0.6886], ["O", 0.5487, 0.789, 0.8359], ["B", 0.8843, 0.9643, 0.8833], ["O", 0.0343, 0.0468, 0.9621], ["O", 0.9467, 0.4399, 0.9611], ["B", 0.0217, 0.0597, 0.6679], ["O", 0.6427, 0.3681, 0.6192], ["O", 0.9527, 0.0435, 0.6915], ["O", 0.8203, 0.6141, 0.6173], ["B", 0.1254, 0.9073, 0.7412], ["O", 0.0266, 0.9422, 0.7347], ["O", 0.9369, 0.822, 0.7938], ["Mg", 0.7067, 0.9833, 0.9364], ["Mg", 0.3369, 0.6863, 0.9098], ["B", 0.7551, 0.7366, 0.95], ["O", 0.2069, 0.3031, 0.704], ["Mg", 0.1404, 0.2017, 0.8683], ["B", 0.5063, 0.2479, 0.9508], ["O", 0.5388, 0.7136, 0.7277], ["O", 0.9279, 0.0896, 0.8118], ["Mg", 0.4169, 0.9575, 0.7201], ["O", 0.1567, 0.5259, 0.9112], ["B", 0.499, 0.3417, 0.6195], ["B", 0.225, 0.7145, 0.6321], ["O", 0.7897, 0.4934, 0.6586], ["O", 0.8613, 0.4791, 0.8105], ["B", 0.4012, 0.1539, 0.6777]]}, "definitions": "The barrier for holes is the channel's valence edge less the insulator's, and that for electrons is the insulator's conduction edge less the channel's. By our own rule, the glass's valence edge passes over one filled level for every 20 anions, which in oxides usually puts it 0.2 to 0.7 eV under the highest, and with nitrogen can put it further. Its conduction edge passes over up to as many empty levels that are spread over fewer than ten atoms.", "run_times": ["r²SCAN and HSE06 on the channel's crystal (4 atoms): 11 s on 16 vCPUs (Intel Xeon).", "melt, quench and vibrations of the glass with PET-MAD, 6 runs (134 atoms): 1,588 to 3,494 s each on 4 vCPUs (AMD EPYC, Intel Xeon).", "r²SCAN relaxation of the glass in the DFT code, 6 runs (134 atoms): 339 to 1,558 s each on 16 vCPUs (AMD EPYC, Intel Xeon).", "levels of the glass in the DFT code, once with HSE06 and twice with dielectric-dependent PBE0, 6 runs (134 atoms): 281 to 859 s each on 16 vCPUs (AMD EPYC, Intel Xeon).", "melt and quench of the insulator on the channel with PET-MAD, 10 runs (318 atoms): 852 to 3,114 s each on 16 vCPUs (AMD EPYC, Intel Xeon).", "r²SCAN relaxation of the stack in the DFT code, 10 runs (408 atoms): 630 to 1,819 s each on 16 vCPUs (AMD EPYC, Intel Xeon)."]}